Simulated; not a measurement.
{"formula": "YAg2Si2", "space_group": "I4/mmm", "property": "surface energy and work function", "of": {"face": "(1 0 1)", "terminations": ["Ag, with Si at 0.55 Å beneath it as cut", "Y, with Ag at 0.96 Å beneath it as cut"]}, "method": {"name": "r²SCAN on a slab", "program": "dft", "known_error": "In our r²SCAN tests, work functions were 0.2 eV too low on average and up to 0.7 (37 faces of 16 crystals), and five elements' mean surface energies within 21% of measurement; compounds' are untested."}, "notes": ["The surface stress is rough: in our test on one face of a metal, it went from 0.8 to 1.9 N/m with the mesh and the thickness.", "The cut breaks 16.8 Y–Ag (3.39 Å), 16.8 Y–Si (3.14 Å), 8.4 Ag–Ag (2.93 Å) and 8.4 Ag–Si (2.58 Å) bonds per nm², for the two new faces together.", "The slab's two sides differ, so its energy and stress are their means, and any pair of numbers is in the order of the terminations.", "The slab is bare and stoichiometric. A learned potential (PET-OMat) chose its cut and starting positions, from which r²SCAN relaxed it, with its middle held. A reconstruction may have been missed, and no other thickness was tried."], "values": {"mean_surface_energy_J_per_m2": 1.42, "work_function_eV": [4.55, 2.69], "mean_tensile_surface_stress_averaged_over_directions_N_per_m": 0.7, "outer_atoms_move_out_from_slab_middle_A": [{"Ag": -0.21}, {"Y": -0.36}]}, "structure": {"cell": {"a": 4.137, "c": 10.733}, "sites": [["Y", "2a", 0, 0, 0], ["Ag", "4d", 0, 0.5, 0.25], ["Si", "4e", 0, 0, 0.3937]], "relaxed_in": "r²SCAN", "starting_structure": "a calculated one from the Materials Cloud three-dimensional crystals database, as copied in the data set Massive Atomic Diversity", "slab": {"atoms": 20, "thickness_A": 15.4, "surface_cell": {"a": 4.14, "b": 6.11, "gamma": 109.8}}}, "ground_state": {"method": "r²SCAN", "program": "dft", "energy_above_hull_meV_per_atom": 0, "magnetic_order": "none"}, "notes_on_the_results": {"notes": ["Another cut of this face gives 1.36 J/m²."]}, "run_times": {"this_property": ["The learned potential PET-OMat, first guess at the structure, which DFT may not use (5 atoms): 9 s on 4 vCPUs (AMD EPYC).", "The learned potential PET-OMat, screening and relaxations of candidate slabs, 3 runs (at most 112 atoms): from 33 s (1 face) to 91 s (12 faces) on 16 vCPUs, summing to 2.6 min.", "r²SCAN relaxation in a fixed cell, 5 runs (cell with vacuum): from 13 s (15 atoms, 81 k-points, 6 steps) to 63 s (40 atoms, 30 k-points, 5 steps) on 16 vCPUs (AMD EPYC), summing to 3.6 min.", "r²SCAN single point, 6 runs: from 16 s (10 atoms, 1,300 k-points) to 66 s (40 atoms, 63 k-points, cell with vacuum) on 16 vCPUs (AMD EPYC), summing to 4.2 min.", "r²SCAN single point, 4 runs: from 40 s (5 atoms, 2,548 k-points) to 56 s (5 atoms, 2,340 k-points) on 4 vCPUs (AMD EPYC), summing to 3.1 min.", "Together these used 3.0 vCPU-hours.", "These runs were for 5 cuts of its faces together."]}}